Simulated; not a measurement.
{"formula": "ScIr4Al3", "space_group": "P4/mmm", "property": "Mössbauer parameters", "of": {"nucleus": "193Ir"}, "method": {"name": "r²SCAN", "program": "dft", "known_error": "These runs use's own PAW data, which differ from the ground state's."}, "notes": ["Spin–orbit coupling is left out, which can move the gradients at and beside Ir. In our tests it moved some heavy elements' by next to nothing, and Bi's in Bi₂Se₃ by over half."], "values": {"sites": {"Ir": {"isomer_shift_mm_per_s": -0.28, "quadrupole_splitting_mm_per_s": -0.5, "Vzz_1e21_V_per_m2": -3.17, "asymmetry": 0.31, "Vzz_axis": "at right angles to c"}}}, "structure": {"cell": {"a": 4.291, "c": 6.148}, "sites": [["Sc", "1a", 0, 0, 0], ["Ir", "4i", 0, 0.5, 0.2606], ["Al", "1b", 0, 0, 0.5], ["Al", "1c", 0.5, 0.5, 0], ["Al", "1d", 0.5, 0.5, 0.5]], "relaxed_in": "r²SCAN", "starting_structure": "a calculated one from the Alexandria database"}, "ground_state": {"method": "r²SCAN", "program": "dft", "energy_above_hull_meV_per_atom": 0, "magnetic_order": "none"}, "notes_on_the_results": {"notes": ["The parameters are for atoms at rest. Velocities are for the γ ray of 73 keV. The splitting has the sign of eQVzz, for the ground level's tabulated quadrupole moment Q of +751 mb (Stone, IAEA, INDC(NDS)-0833, 2021).", "By Löwdin's projections in the DFT code, Ir's d orbitals hold 8.16 electrons, and dxy + dx²−y² − (dxz + dyz)/2 − dz² is −0.01, with z along the axis of Vzz. These counts move charge from anions to cations, so they compare only between sites with like neighbours, and to about 0.03 electron. A positive imbalance makes Vzz more positive, but uneven p orbitals, which aren't counted, often outweigh it.", "The isomer shift is against Ir metal, from the density at the nucleus by a straight line that is fitted to the measured shifts of 7 sites. So few sites make the known error itself unsure, and five of them are complex ions, which we calculated in salts of our own choice."]}, "run_times": {"this_property": ["r²SCAN single point with electric field gradients (8 atoms, 3,528 k-points): 83 s on 4 vCPUs (Intel Xeon).", "r²SCAN single point with electric field gradients on a coarser k-mesh as a check (8 atoms, 1,694 k-points): 19 s on 4 vCPUs (Intel Xeon).", "r²SCAN single point (8 atoms, 768 k-points): 14 s on 4 vCPUs (AMD EPYC).", "Together these used 7.7 vCPU-minutes."]}}